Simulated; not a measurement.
{"material": "Ta₂B on Ge(111)", "family": "metallic compounds on silicon and germanium", "design": {"semiconductor": "Ge", "face": "(111)", "contact": "Ta2B"}, "name": "Ta₂B on Ge(111)", "semiconductor": "Ge", "semiconductor_face": "(111)", "contact": "Ta2B", "contact_structure": "relaxed from COD 1511330", "contact_space_group": "I4/mcm", "spin": "none, so any magnetic order is left out", "terminating_element": null, "segregated_element": null, "method": "Periodic cells of alternating semiconductor and contact, each with two interfaces and its own orientation of the contact, which takes the strain. The learned potential PET-MAD chose each cell's endings and arrangement. Our DFT code then relaxed all but the semiconductor's middle in r²SCAN (PAW, 480 eV). A barrier joins r²SCAN's Fermi level to the bulk's HSE06 band edges through the electrostatic potential in that middle, with spin–orbit coupling in the valence edge. It and the interface energy are means of the cell's two interfaces. The interface energy is against the bulk semiconductor and the strained contact, whose strain energy is the learned potential's, at the chemical potentials given, which are in the middle of any range that is left free, and against the pure element for any added atoms. That with no reservoir has each cell at the potentials that favour it least, of those that the two crystals allow. A relaxation has settled once its forces are under 0.12 eV/Å and the next step promises under 0.03 eV, or once they are under 0.35 eV/Å and two steps have gained under 0.03 eV.", "check_against_measurements": {"summary": "This method failed its comparison with measurements on such contacts. Against published barriers of 12 compound contacts on Si and Ge, half of them sputtered nitrides and most with one reading, it was 0.30 eV off (root mean square). The difference between two contacts was 0.36 eV off, which is worse than the 0.26 eV of predicting none, and had the right sign in only 7 of 18 pairs that differ by 0.2 eV or more. Three of the nitrides, including the worst miss, had an amorphous layer at the interface, which the calculation lacks, but it fails without them too. SiGe and interface energies are unchecked. So these values are this method's, and aren't known to be a real contact's.", "properties": {}}, "known_limit": "In the comparison with measurements, six of the seven contacts on Ge whose electron barriers were calculated under 0.35 eV measure 0.49 to 0.60 eV. So a low calculated electron barrier on Ge, or a high one for holes, is probably not a real contact's.", "notes": ["with one cell, the barrier is that of the arrangement found, and another search could give a different one", "every interface is clean and at 0 K; the search lets the outer 3 to 4 Å of each crystal mix, which for a reactive metal can take up most or all of the contact, as that may be only 11 Å thick", "the search is short and can miss the lowest arrangement, and the barriers have no image lowering or band bending", "the k-mesh is shifted to leave out the zone's centre, so states at a band's very edge aren't sampled; a negative barrier means that the Fermi level lies in the band, and its size is rough", "VASP supplied the band edges' small steps from the k-mesh to the true extrema, and the spin–orbit shift"], "caution": "Some of these results are doubtful; see the notes after them.", "electron_barrier_eV": 0.51, "hole_barrier_eV": 0.15, "hse06_band_gap_eV": 0.65, "interface_energy_J_per_m2": 1.35, "interface_energy_with_no_reservoir_J_per_m2": 1.6, "values_are": "means over the cells", "cells_without_a_result": 0, "barrier_standard_error_eV": 0.21, "barrier_standard_error_is": "from the difference between a cell's two interfaces", "chemical_potentials_against_the_elements_eV": {"Ge": 0.0, "Ta": -0.44, "B": -0.88}, "cells": [{"contact_face": "(110)", "contact_strains_percent": [-1.9, -4.8], "area_angstrom2": 55.8, "formula": "B18Ge60Ta40", "electron_barrier_eV": 0.51, "hole_barrier_eV": 0.15, "interface_energy_J_per_m2": 1.35, "rough_electron_barriers_at_the_semiconductors_upper_and_lower_faces_from_the_field_in_its_middle_eV": [0.72, 0.3], "k_mesh": [4, 4, 1], "largest_force_eV_per_angstrom": 0.043, "relaxation_settled": true, "thickest_mixed_layer_angstrom": 0.6, "contact_atoms": 58, "contact_atoms_over_3.6_angstrom_from_the_semiconductors": 36, "structure_from_the_learned_potential": {"lattice_angstrom": [[8.027, 0.0, 0.0], [-4.013, 6.951, 0.0], [-3.526, 1.372, 37.904]], "species": ["Ta", "Ta", "Ta", "B", "B", "B", "B", "B", "B", "Ta", "Ta", "Ta", "Ge", "Ta", "Ta", "Ta", "Ta", "Ta", "Ge", "Ge", "Ge", "Ge", "Ge", "Ge", "Ge", "Ge", "Ge", "Ge", "Ge", "Ge", "Ge", "Ge", "Ge", "Ge", "Ge", "Ge", "Ge", "Ge", "Ge", "Ge", "Ge", "Ge", "Ge", "Ge", "Ge", "Ge", "Ge", "Ge", "Ge", "Ge", "Ge", "Ge", "Ge", "Ge", "Ge", "Ge", "Ge", "Ge", "Ge", "Ge", "Ge", "Ge", "Ge", "Ge", "Ge", "Ge", "Ge", "Ge", "Ge", "Ge", "Ge", "Ge", "Ge", "Ge", "Ge", "Ge", "Ta", "Ta", "Ta", "Ta", "Ta", "Ge", "Ta", "Ta", "Ta", "B", "B", "B", "B", "B", "B", "Ta", "Ta", "Ta", "Ta", "Ta", "Ta", "Ta", "Ta", "Ta", "Ta", "Ta", "Ta", "B", "B", "B", "B", "B", "B", "Ta", "Ta", "Ta", "Ta", "Ta", "Ta", "Ta", "Ta", "Ta"], "cartesian_positions_angstrom": [[0.662, 1.167, -16.384], [0.631, 5.848, -16.29], [4.645, 3.537, -16.275], [0.871, 3.593, -15.71], [6.478, 2.2, -15.708], [-1.528, 6.839, -15.582], [4.879, 1.271, -15.586], [-3.159, 5.895, -15.571], [2.478, 4.515, -15.58], [2.704, 2.244, -14.833], [2.715, 6.888, -14.838], [-1.3, 4.571, -14.806], [0.007, 2.302, -14.051], [0.012, 6.944, -13.646], [4.008, 4.616, -13.623], [1.266, 0.106, -13.525], [5.486, 2.322, -13.504], [1.278, 4.508, -13.51], [3.138, 2.228, -12.133], [2.383, 6.56, -12.14], [-1.545, 5.12, -12.116], [0.255, 0.714, -11.02], [4.026, 0.017, -11.014], [1.253, 3.352, -11.011], [-1.548, 2.93, -11.004], [0.081, 0.021, -8.666], [1.957, 3.517, -8.66], [6.015, 3.402, -8.644], [0.012, 6.954, -8.56], [4.018, 4.633, -7.86], [-0.039, 4.615, -7.772], [2.02, 1.209, -7.772], [6.077, 1.123, -7.77], [2.007, 1.158, -5.325], [0.0, 4.634, -5.325], [6.02, 1.158, -5.325], [4.013, 4.634, -5.325], [4.013, 2.317, -4.506], [2.007, 5.793, -4.506], [0.0, 2.317, -4.506], [-2.007, 5.793, -4.506], [4.013, 2.317, -2.048], [2.007, 5.793, -2.048], [0.0, 2.317, -2.048], [-2.007, 5.793, -2.048], [-2.007, 3.476, -1.229], [-4.013, 6.951, -1.229], [2.007, 3.476, -1.229], [0.0, 6.951, -1.229], [6.02, 3.476, 1.229], [4.013, 6.951, 1.229], [2.007, 3.476, 1.229], [0.0, 6.951, 1.229], [0.0, 4.634, 2.048], [2.007, 1.158, 2.048], [4.013, 4.634, 2.048], [6.02, 1.158, 2.048], [0.0, 4.634, 4.506], [2.007, 1.158, 4.506], [4.013, 4.634, 4.506], [6.02, 1.158, 4.506], [2.007, 5.793, 5.325], [4.013, 2.317, 5.325], [-2.007, 5.793, 5.325], [0.0, 2.317, 5.325], [3.94, 2.26, 7.754], [0.008, 2.365, 7.798], [-2.003, 5.835, 7.805], [1.947, 5.772, 7.84], [-2.097, 3.454, 8.556], [8.005, 0.036, 8.624], [3.981, 0.008, 8.889], [2.013, 3.458, 8.857], [5.488, 2.18, 10.598], [0.742, 4.78, 10.625], [1.276, 0.568, 10.624], [2.547, 2.668, 11.775], [-1.662, 4.803, 11.84], [6.601, 0.095, 11.862], [3.821, 0.196, 11.801], [-0.176, 2.529, 12.073], [3.825, 4.851, 12.383], [5.13, 2.59, 13.171], [1.129, 4.905, 13.2], [1.105, 0.262, 13.21], [5.34, 0.302, 13.885], [-1.038, 5.885, 13.889], [1.383, 2.637, 13.915], [6.968, 1.234, 13.921], [2.962, 3.551, 14.032], [-2.64, 4.95, 14.032], [3.202, 1.298, 14.596], [-0.815, 3.619, 14.627], [3.164, 5.982, 14.72], [4.499, 3.68, 15.974], [0.488, 1.361, 15.972], [0.487, 5.995, 15.968], [1.812, 3.688, 16.092], [5.827, 1.374, 16.057], [-2.187, 6.015, 16.086], [3.128, 6.056, 17.444], [-0.879, 3.742, 17.414], [3.126, 1.418, 17.405], [3.347, 3.784, 18.118], [-0.668, 1.468, 18.119], [-0.658, 6.108, 18.12], [-3.041, 4.732, 18.118], [0.965, 2.41, 18.118], [4.985, 0.098, 18.12], [5.201, 2.465, 18.796], [1.194, 0.153, 18.826], [1.184, 4.782, 18.829], [-1.505, 4.834, 20.146], [2.493, 2.509, 20.146], [6.513, 0.195, 20.182], [3.831, 4.842, 20.259], [-0.182, 2.527, 20.265], [3.83, 0.21, 20.271]]}, "structure_relaxed_in_r2scan": {"lattice_angstrom": [[8.027, 0.0, 0.0], [-4.013, 6.951, 0.0], [-3.542, 1.372, 37.921]], "species": ["Ta", "Ta", "Ta", "B", "B", "B", "B", "B", "B", "Ta", "Ta", "Ta", "Ge", "Ta", "Ta", "Ta", "Ta", "Ta", "Ge", "Ge", "Ge", "Ge", "Ge", "Ge", "Ge", "Ge", "Ge", "Ge", "Ge", "Ge", "Ge", "Ge", "Ge", "Ge", "Ge", "Ge", "Ge", "Ge", "Ge", "Ge", "Ge", "Ge", "Ge", "Ge", "Ge", "Ge", "Ge", "Ge", "Ge", "Ge", "Ge", "Ge", "Ge", "Ge", "Ge", "Ge", "Ge", "Ge", "Ge", "Ge", "Ge", "Ge", "Ge", "Ge", "Ge", "Ge", "Ge", "Ge", "Ge", "Ge", "Ge", "Ge", "Ge", "Ge", "Ge", "Ge", "Ta", "Ta", "Ta", "Ta", "Ta", "Ge", "Ta", "Ta", "Ta", "B", "B", "B", "B", "B", "B", "Ta", "Ta", "Ta", "Ta", "Ta", "Ta", "Ta", "Ta", "Ta", "Ta", "Ta", "Ta", "B", "B", "B", "B", "B", "B", "Ta", "Ta", "Ta", "Ta", "Ta", "Ta", "Ta", "Ta", "Ta"], "cartesian_positions_angstrom": [[0.657, 1.163, -16.392], [0.637, 5.848, -16.289], [4.648, 3.533, -16.306], [0.855, 3.588, -15.716], [6.503, 2.215, -15.724], [-1.508, 6.856, -15.582], [4.854, 1.264, -15.596], [-3.178, 5.886, -15.598], [2.51, 4.531, -15.603], [2.693, 2.24, -14.88], [2.726, 6.905, -14.864], [-1.304, 4.585, -14.854], [0.019, 2.294, -14.02], [0.019, 6.943, -13.628], [4.012, 4.609, -13.668], [1.239, 0.1, -13.518], [5.504, 2.338, -13.527], [1.298, 4.478, -13.499], [3.174, 2.305, -12.183], [2.455, 6.456, -12.149], [-1.627, 5.043, -12.172], [0.247, 0.76, -11.0], [4.029, -0.064, -11.061], [1.262, 3.367, -10.997], [-1.52, 2.843, -10.994], [0.068, 0.031, -8.646], [1.963, 3.515, -8.638], [6.023, 3.396, -8.634], [0.003, 6.934, -8.561], [4.025, 4.636, -7.871], [-0.039, 4.602, -7.761], [2.014, 1.208, -7.766], [6.064, 1.117, -7.763], [2.007, 1.158, -5.325], [0.0, 4.634, -5.325], [6.02, 1.158, -5.325], [4.013, 4.634, -5.325], [4.013, 2.317, -4.506], [2.007, 5.793, -4.506], [0.0, 2.317, -4.506], [-2.007, 5.793, -4.506], [4.013, 2.317, -2.048], [2.007, 5.793, -2.048], [0.0, 2.317, -2.048], [-2.007, 5.793, -2.048], [-2.007, 3.476, -1.229], [-4.013, 6.951, -1.229], [2.007, 3.476, -1.229], [0.0, 6.951, -1.229], [6.02, 3.476, 1.229], [4.013, 6.951, 1.229], [2.007, 3.476, 1.229], [0.0, 6.951, 1.229], [0.0, 4.634, 2.048], [2.007, 1.158, 2.048], [4.013, 4.634, 2.048], [6.02, 1.158, 2.048], [0.0, 4.634, 4.506], [2.007, 1.158, 4.506], [4.013, 4.634, 4.506], [6.02, 1.158, 4.506], [2.007, 5.793, 5.325], [4.013, 2.317, 5.325], [-2.007, 5.793, 5.325], [0.0, 2.317, 5.325], [3.966, 2.259, 7.759], [0.019, 2.348, 7.79], [-1.973, 5.798, 7.792], [1.958, 5.805, 7.829], [-2.063, 3.429, 8.594], [8.053, 0.024, 8.595], [3.972, 0.007, 8.858], [2.009, 3.486, 8.782], [5.442, 2.2, 10.69], [0.759, 4.758, 10.676], [1.287, 0.554, 10.673], [2.58, 2.672, 11.805], [-1.674, 4.808, 11.854], [6.588, 0.094, 11.877], [3.814, 0.184, 11.771], [-0.148, 2.527, 12.041], [3.812, 4.872, 12.396], [5.118, 2.603, 13.24], [1.146, 4.907, 13.248], [1.097, 0.256, 13.254], [5.328, 0.307, 13.901], [-1.018, 5.896, 13.906], [1.357, 2.618, 13.941], [6.987, 1.254, 13.936], [2.968, 3.548, 14.054], [-2.652, 4.95, 14.064], [3.204, 1.287, 14.624], [-0.806, 3.614, 14.636], [3.158, 5.989, 14.752], [4.488, 3.68, 16.017], [0.487, 1.364, 16.018], [0.482, 6.007, 15.98], [1.798, 3.678, 16.103], [5.832, 1.372, 16.072], [-2.182, 5.998, 16.114], [3.134, 6.042, 17.47], [-0.884, 3.723, 17.433], [3.125, 1.409, 17.431], [3.296, 3.763, 18.13], [-0.709, 1.448, 18.14], [-0.704, 6.086, 18.127], [-3.009, 4.755, 18.133], [0.993, 2.432, 18.139], [5.012, 0.122, 18.133], [5.18, 2.481, 18.804], [1.178, 0.156, 18.834], [1.167, 4.796, 18.83], [-1.513, 4.841, 20.162], [2.477, 2.517, 20.154], [6.493, 0.199, 20.203], [3.825, 4.842, 20.245], [-0.194, 2.511, 20.282], [3.819, 0.206, 20.251]]}}], "notes_on_the_results": {"notes": ["at hole barriers under 0.02 eV the Fermi level is inside r²SCAN's own valence band, whose holes may hold the barrier up", "the search could add or remove atoms at the chemical potentials given, as if from a reservoir, and the interface energy includes what that gained; had the two crystals been their only source, with pure elements left over, the same cells would give 1.60 J/m², or less if those elements reacted in turn"]}, "run_times": ["structure search with the learned potential PET-MAD (118 atoms): 618 s on 16 vCPUs (AMD EPYC).", "r²SCAN relaxation in our DFT code (118 atoms): 111 s on 16 vCPUs (AMD EPYC).", "r²SCAN single point in our DFT code (118 atoms): 428 s on 16 vCPUs (AMD EPYC)."]}